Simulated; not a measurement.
{"formula": "RbSb", "space_group": "P2_12_12_1", "property": "the gap, split-off energies, and Rashba and valley splittings of an insulator", "method": {"name": "a study of the band edges with spin–orbit coupling, starting from the crystal as relaxed in r²SCAN+rVV10", "program": "dft", "settings": {"functional": "r2SCAN"}, "run_in": "r²SCAN with spin–orbit coupling", "as_run": ["The DFT code calculated the crystal again in r²SCAN with spin–orbit coupling, self-consistently and with no atom moved."], "in_general": "The DFT code finds the band edges self-consistently with spin–orbit coupling, on the ground state's structure. A Rashba or other linear coefficient is half the slope at which the spins' branches part, from where time reversal joins them. In r²SCAN, split-off energies lie typically 5% under the measurements in Carrier and Wei (arXiv:cond-mat/0403409). One giant Rashba splitting matches Sakano's photoemission (arXiv:1205.3005). The gaps are too narrow. The DFT code gives the levels and spins. Our own scripts take their differences and slopes, and take the crystal field out of a split-off energy by Hopfield's model."}, "notes": ["The DFT code calculated the crystal again in r²SCAN with spin–orbit coupling, self-consistently and with no atom moved."], "values": {"band_gap_with_spin–orbit_coupling_in_r²SCAN_in_eV": 0.83, "split-off_energy_of_the_valence_edge_in_r²SCAN_in_eV": null, "spin_splitting_at_the_valence_edge_in_r²SCAN_in_meV": 14, "linear_coefficient_of_the_valence_edge's_spin_splitting_in_r²SCAN_in_eV_Å": 0.47, "share_of_Rashba's_pattern_in_the_valence_edge's_spins_in_r²SCAN_in_%": 0, "share_of_the_valence_edge's_spins_on_one_axis_in_r²SCAN_in_%": 93, "overall_share_of_the_valence_edge's_spins_on_one_axis_in_r²SCAN_in_%": 93, "split-off_energy_of_the_conduction_edge_in_r²SCAN_in_eV": null, "spin_splitting_at_the_conduction_edge_in_r²SCAN_in_meV": 17, "linear_coefficient_of_the_conduction_edge's_spin_splitting_in_r²SCAN_in_eV_Å": 0.24, "share_of_Rashba's_pattern_in_the_conduction_edge's_spins_in_r²SCAN_in_%": 0, "share_of_the_conduction_edge's_spins_on_one_axis_in_r²SCAN_in_%": 53, "overall_share_of_the_conduction_edge's_spins_on_one_axis_in_r²SCAN_in_%": 53, "valley_splitting_of_the_valence_edge_in_r²SCAN_in_meV": 0}, "structure": {"cell": {"a": 7.188, "b": 7.288, "c": 12.781}, "sites": [["Rb", "4a", 0.0909, 0.101, 0.4177], ["Rb", "4a", 0.1756, 0.3388, 0.7844], ["Sb", "4a", 0.0891, 0.554, 0.533], ["Sb", "4a", 0.177, 0.1694, 0.1214]], "relaxed_in": "r²SCAN+rVV10", "starting_structure": "a measured one from the Crystallography Open Database"}, "notes_on_the_results": {"notes": ["Band gap with the coupling: 0.83 eV, indirect, from a point near k = (0, 0.08, 0) to a point near k = (0, 0.04, 0), against 0.86 eV without it. At the conduction edge's k-point the direct gap is only 1.1 meV wider. Here k is in the reciprocal axes of the conventional cell.", "Without the coupling, neither edge is a threefold level that lies clear of the other bands, so no split-off energy is given.", "Spins at the valence edge: the band's two branches lie 14 meV apart. The edge lies 0.072 Å⁻¹ from Γ, where time reversal makes them meet, and 4.2 meV higher than the band there. Near Γ they part by 2αk, with a linear coefficient α of 0.47 eV Å along [1 0 0], 0.11 along [0 1 0], and 0.06 at right angles to both. The edge's offset is partly in a direction with less splitting, and parts the levels only as 0.016 Å⁻¹ would at the largest α. The spins keep mostly to one axis, along [1 0 0]. Their component along it makes up 93% of their squared length, with each direction of k weighted by its splitting squared. Rashba's pattern makes up 0% of the spins' squared length, with the same weights.", "Spins at the conduction edge: the band's two branches lie 17 meV apart. The edge lies 0.036 Å⁻¹ from Γ, where time reversal makes them meet, and 3.7 meV lower than the band there. Near Γ they part by 2αk, with a linear coefficient α of 0.24 eV Å across [0 0 1] and next to nothing along it. The spins point towards the point or away from it, in a radial pattern. Their component along any one axis makes up at most 53% of their squared length, with each direction of k weighted by its splitting squared. Rashba's pattern makes up 0% of the spins' squared length, with the same weights."]}, "run_times": {"this_calculation": ["r²SCAN single point, 2 runs (16 atoms): 29 s (18 k-points) and 45 s (72 k-points) on 4 vCPUs (Intel Xeon).", "r²SCAN single point with band energies (16 atoms, 36 k-points, bands at 72 k-points): 59 s on 16 vCPUs (Intel Xeon).", "r²SCAN single point with band energies (16 atoms, 36 k-points, bands at 4 k-points): 30 s on 4 vCPUs (Intel Xeon).", "r²SCAN+SOC single point with band energies (16 atoms, 24 k-points, with a search for the band edges over many further k-points): 2.0 min on 16 vCPUs (AMD EPYC).", "Together these used 55 vCPU-minutes."]}}